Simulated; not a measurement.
{"formula": "Sr3Fe2MoO9", "space_group": "C2/m", "property": "band gap and magnetic moments under pressure", "method": {"name": "r²SCAN+U (U = 2.5 eV on Fe and 2.7 eV on Mo), from cells of slightly less and more volume with the shape and atoms relaxed, at 0 K", "program": "dft", "known_error": "In our tests of r²SCAN on nine mostly stiff crystals without moments, the gap's dE/d ln V was on average 1.0 eV from the measured one and its dE/dP 7 meV per GPa, though a soft crystal's error per GPa can be many times that, and those tests say nothing of a magnet's slopes."}, "notes": ["The remaining notes are on the crystal's structure and ground state.", "In our tests on oxides, the gap in r²SCAN with a U missed measured ones by 0.5 eV on average, and was about as often too wide as too narrow.", "r²SCAN+U can choose the wrong magnetic order, or give one to a crystal that really has none."], "caution": "Some of these results are doubtful; see the notes after them.", "values": {"gap_slope_with_pressure_meV_per_GPa": -18.9, "gap_slope_with_log_volume_eV": 3.01, "least_direct_gap_slope_with_log_volume_eV": 3.01, "log_moment_slope_with_log_volume": 0.09, "hydrostatic_bulk_modulus_GPa": 159}, "structure": {"cell": {"a": 17.563, "b": 7.934, "c": 5.549, "beta": 108.28}, "sites": [["Sr", "4g", 0, 0.2345, 0], ["Sr", "8j", 0.1598, 0.2417, 0.6571], ["Fe", "2c", 0, 0, 0.5], ["Fe", "2d", 0, 0.5, 0.5], ["Fe", "4i", 0.164, 0, 0.1633], ["Mo", "4i", 0.3325, 0, 0.8351], ["O", "4h", 0, 0.2555, 0.5], ["O", "4i", 0.0777, 0, 0.3046], ["O", "4i", 0.094, 0, 0.8226], ["O", "4i", 0.2424, 0, 0.5354], ["O", "4i", 0.2662, 0, 0.0486], ["O", "4i", 0.4017, 0, 0.6267], ["O", "4i", 0.4257, 0, 0.1281], ["O", "8j", 0.1699, 0.2583, 0.1692]], "relaxed_in": "r²SCAN+U (U = 2.5 eV on Fe and 2.7 eV on Mo)", "starting_structure": "a calculated one from the Materials Project"}, "ground_state": {"method": "r²SCAN+U", "program": "dft", "energy_above_hull_meV_per_atom": 1, "band_gap_eV": 1.53, "magnetic_order": "antiferromagnetic"}, "notes_on_the_results": {"notes": ["With 2% less and more volume (steps of 0.02 in ln V), and the shape and atoms relaxed, in the same magnetic order, the pressure changes by +3.33 and −3.03 GPa, which is a bulk modulus of 159 GPa. Each 1% of volume changes a by 0.37%, b by 0.26% and c by 0.36%, and the angles too.", "The r²SCAN+U gap changes by −61 meV when squeezed and by +60 meV when stretched, so dE/d ln V is 3.01 eV and dE/dP is −18.9 meV per GPa.", "The gap stays direct, so the least direct gap has nearly the same slope.", "The integral of the spin density's size, which is 0.62 μB per atom, changes by −0.18% when squeezed and by +0.17% when stretched, so d ln m/d ln V is 0.09.", "Its elastic constants didn't settle whether the structure is mechanically stable, and these results are for it with its symmetry kept."]}, "run_times": {"this_property": ["r²SCAN+U relaxation in a fixed cell, 7 runs (60 atoms, 60 k-points, spin-polarised): from 80 s (3 steps) to 2.3 min (6 steps) on 16 vCPUs (AMD EPYC), summing to 12 min.", "r²SCAN+U single point with band energies, 3 runs (60 atoms, 60 k-points, bands at 26 k-points, spin-polarised): 72 to 88 s each on 16 vCPUs (AMD EPYC), summing to 4.0 min.", "Together these used 4.4 vCPU-hours."]}}